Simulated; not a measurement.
{"material": "amorphous Al₆₀Y₂₆Si₁₄ oxynitride with 32% N", "nominal_atomic_percent": {"Al": 25.49, "N": 18.4, "O": 39.11, "Si": 5.95, "Y": 11.05}, "how_its_cells_were_made": "The learned potential PET-MAD-S 1.6 cooled 6 melts of about 100 atoms (starting temperature 3600 to 4100 K) at 80 to 91 K/ps, with its pressure corrected to DFT's, to 45% of their starting temperature, and then to 300 K in a few ps. VASP, in r²SCAN+rVV10 without spin, then relaxed each glass's atoms and volume at 0 K. Springs kept the hot anions from pairing. So fast a quench leaves more disorder than a real glass has, and the composition may really crystallise or unmix.", "cells": 6, "density": {"method": "The volume that VASP's r²SCAN+rVV10 gave after the learned potential's quench.", "known_error": "It was 4% from the measured density (root mean square) in 45 oxide glasses and dense films.", "g_per_cm3": 3.73}, "thermal_conductivity": {"method": "Calculated by the harmonic theory of Allen and Feldman, in r²SCAN+rVV10 without spin, by our plane-wave PAW DFT code. That relaxed each cell's atoms again at its volume, to 0.003 eV/Å, and found its force constants by perturbation theory, at 500 eV and Γ. They were interpolated to 4×4×4 wavevectors, with the long-ranged forces of the Born charges. A mode's diffusivity sums its couplings to the others by the heat flux, and we gave that sum's delta function a Gaussian's standard deviation of 1.4 meV, which is four spacings of the lower half of the modes. The modes have Bose–Einstein statistics, and the structure is frozen at every temperature. Anharmonicity, the long free paths of sound waves, any electrons' heat and a film's interfaces are left out.", "known_error": "It usually reads low, and it failed its check on films. For about 55 bulk oxide glasses at room temperature, it gave a median 0.8 of the measured value, and 0.65 to 1.1 for eight in ten. About a quarter of those were measured as diffusivities, which we multiplied by our own heat capacities. For 19 oxide and nitride films the median was 0.8 too, but that range was 0.5 to 1.6, and it predicted the changes between one laboratory's films no better than assuming none. In–Zn and In–Ga–Zn oxides read 0.45 to 0.75, and no oxide of Hf or Zr could be checked. Other temperatures are nearly unchecked, and the cold values can be much lower still, as Si₃N₄'s was at 100 K.", "numerical_tests": "In tests on three to fourteen oxide cells each, other k-points, a higher cutoff or HSE06 moved the value at 300 K by under 2%. Twice the atoms moved Al₂O₃'s by 2%, and SiO₂'s by −1 ± 8%. VASP's force constants, with our own sum, agreed within 3% in two cells.", "at_300_k_w_per_m_k": 1.03, "its_standard_error_over_the_cells": 0.01, "by_cell_at_300_k_w_per_m_k": {"1": 1.05, "2": 1.07, "3": 1.05, "4": 1.04, "5": 0.972, "6": 1.01}, "thermal_diffusivity_at_300_k_mm2_per_s": 0.452, "by_temperature_w_per_m_k": {"100 K": 0.441, "150 K": 0.661, "200 K": 0.825, "250 K": 0.944, "300 K": 1.03, "400 K": 1.14, "500 K": 1.21, "600 K": 1.25}}, "minimum_thermal_conductivity": {"method": "Cahill and Pohl's formula, for comparison, with the speeds of sound from Voigt's averages of VASP's r²SCAN+rVV10 elastic constants. For those a learned potential proposed how the ions follow a strain.", "known_error": "For about 75 oxides and nitrides, the value at 300 K was a median 1.0 times the measured one, and 0.7 to 1.6 for eight in ten. Such cells' Young's moduli average about a fifth under the measured ones, so the speeds are probably a tenth low.", "longitudinal_and_transverse_speeds_km_per_s": [7.12, 3.85], "at_300_k_w_per_m_k": 1.3, "at_high_temperature_w_per_m_k": 1.6}, "thermodynamics": {"method": "Our harmonic sums over the same r²SCAN+rVV10 modes of our DFT code, at constant volume.", "known_error": "They weren't checked against measurements. They leave out anharmonicity, expansion, the glass transition and the configurational entropy.", "heat_capacity_j_per_g_k": {"100 K": 0.203, "150 K": 0.335, "200 K": 0.448, "250 K": 0.54, "300 K": 0.612, "400 K": 0.712, "500 K": 0.772, "600 K": 0.811}, "vibrational_entropy_at_300_k_j_per_k_and_mole_of_atoms": 15.0, "zero_point_energy_mev_per_atom": 86.1}, "vibrations": {"method": "Our sums over the same harmonic r²SCAN+rVV10 modes and Allen–Feldman diffusivities of our DFT code, with the cells pooled. A participation ratio is 1 where all atoms share a mode's energy equally.", "known_error": "They weren't checked against measurements. In four cells of various glasses, VASP's wavenumbers agreed within about 5 cm⁻¹ (root mean square). So small a cell describes the lowest band poorly, and overstates a localised mode's participation ratio.", "columns": ["per cent of the modes", "their mean diffusivity in mm²/s", "per cent of the conductivity at 300 K", "their mean participation ratio at Γ", "per cent of the infrared intensity at Γ, by the Born charges of every cell"], "by_wavenumber_per_cm": {"0 to 100": [4.2, 0.869, 12.0, 0.16, 0.8], "100 to 200": [13.3, 0.566, 24.0, 0.3, 3.9], "200 to 300": [14.7, 0.505, 21.9, 0.46, 6.1], "300 to 400": [14.1, 0.459, 17.1, 0.46, 10.0], "400 to 500": [12.3, 0.385, 10.8, 0.42, 10.5], "500 to 600": [10.6, 0.294, 6.0, 0.36, 13.0], "600 to 700": [9.5, 0.259, 3.9, 0.29, 16.8], "700 to 800": [8.3, 0.209, 2.2, 0.21, 16.7], "800 to 900": [7.0, 0.206, 1.4, 0.16, 12.8], "900 to 1000": [4.5, 0.175, 0.6, 0.11, 6.1], "1000 to 1100": [1.3, 0.115, 0.1, 0.04, 3.2], "1100 to 1200": [0.1, 0.025, 0.0, 0.02, 0.3]}}, "dielectric_response": {"method": "Perturbation theory in r²SCAN+rVV10 by our DFT code, on a shifted 2×2×2 mesh, with the ions' part from the harmonic modes at Γ. One soft mode can dominate that part in a cell, so these are medians over every cell.", "known_error": "These weren't themselves checked against measurements. In 356 oxide cells both constants were a median 2% above those of a method in VASP, whose static constant erred by about 25% against measured oxides. That one was 1.6 to 1.8 times too high for five of nine films with much La or Zr, and only 0.4 to 0.6 of the four highest measured constants, those of Nb₂O₅, SrTa₂O₆, LaLuO₃ and a bismuth borate.", "electronic_dielectric_constant": 3.58, "static_dielectric_constant": 11.9, "mean_born_charges_e": {"Al": 2.67, "N": -2.38, "O": -2.1, "Si": 3.01, "Y": 3.66}}, "run_times": ["r²SCAN+rVV10 relaxation, perturbation theory with a field and Allen–Feldman sums in our DFT code, 6 runs (99 to 101 atoms): 359 to 436 s each on 16 vCPUs (AMD EPYC)."]}